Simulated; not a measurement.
{"formula": "KCoTaSe3", "space_group": "P2_1/m", "property": "Bader charges", "method": {"name": "r²SCAN, with Bader's analysis of the density", "program": "our DFT code", "known_error": "In our tests on over 100 crystals, our DFT code's and VASP's mean charges of an element differed by 0.01 e in the median, and by about 0.3 e at most, in perchlorates, where our DFT code's match a calculation with all the electrons."}, "notes": ["Sites are numbered by element in the order of the structure's list, and are given only where an element's atoms differ by 0.05 e or more.", "A Bader charge is not an oxidation state: in a salt it's usually smaller, and in an alloy it also counts how the atoms share the space.", "Our own script averages the atoms' charges, and gives any maximum of the density on a bond between two like atoms of a non-metal or metalloid to those atoms.", "Electrons between the atoms, as in an electride, count as an atom's unless the density has a maximum there.", "The values leave out spin–orbit coupling.", "The remaining notes are on the crystal's structure and ground state.", "r²SCAN can give a metal moments that are too large, or that the real one lacks, and can choose the wrong order.", "r²SCAN puts the magnetic metals Cr, Fe and Co too low in energy beside many of their compounds, so this crystal's energy above the hull may be too high."], "caution": "The crystal's structure or ground state is in some doubt; see the notes after the results.", "structure": {"cell": {"a": 8.592, "b": 3.661, "c": 9.703, "beta": 115.23}, "sites": [["K", "2e", 0.2505, 0.25, 0.2661], ["Co", "2e", 0.0862, 0.25, 0.6079], ["Ta", "2e", 0.707, 0.25, 0.1785], ["Se", "2e", 0.1006, 0.25, 0.8575], ["Se", "2e", 0.5372, 0.25, 0.8679], ["Se", "2e", 0.7722, 0.25, 0.4568]], "relaxed_in": "r²SCAN", "starting_structure": "a calculated one from the Alexandria database"}, "values": {"mean_charges_e": {"K": 0.81, "Co": 0.31, "Ta": 1.73, "Se": -0.95}, "charges_of_unlike_sites_e": {"Se1": -0.95, "Se2": -1.04, "Se3": -0.88}, "mean_basin_volumes_Å3": {"K": 21.3, "Co": 12.7, "Ta": 13.6, "Se": 30.1}}, "ground_state": {"method": "r²SCAN", "program": "our DFT code", "energy_above_hull_meV_per_atom": 24, "magnetic_order": "antiferromagnetic", "kind_of_order_is_decided_in_this_method": false}, "notes_on_the_results": {"notes": ["The remaining notes are on the crystal's structure and ground state.", "The magnetic order is undecided, since the lowest states are too close to rank with confidence.", "The ground state's bands, in r²SCAN, touch or overlap only slightly, and that functional can close a real gap."]}, "run_times": {"this_property": ["Our DFT code, r²SCAN single point with Bader charges (24 atoms, 192 k-points, spin-polarised): 3.4 min on 16 vCPUs (Intel Xeon)."]}}